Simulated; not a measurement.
{"formula": "Y6MnGa2", "space_group": "P-62m", "property": "magnetic ground state among collinear orders", "method": {"name": "r²SCAN", "program": "dft", "known_error": "On metals of V to Ni other than oxides and halides in our tests, it told rightly whether a magnet has a net moment or is an antiferromagnet in 82 of 96, made strong magnets' net moments 14% too large on average, and gave moments to 13 of 22 that have no magnetic order. Its competing phases and elements may have used any of our builds. Put on one zero, their energies agreed within 0.13 meV per atom in nine of ten, but about one magnetic run in fifty ended in another state."}, "notes": ["The moments are spins alone, and a site's is that within a sphere whose radius is about 0.4 of its atom's shortest bond.", "A label such as Y1 counts that element's sites, in the structure's order.", "Moments that are too large can reverse the polarisation's sign, as they do in iron.", "In our tests r²SCAN made most magnetic metals' net moments too large, a few by over half. A weak moment can be several times too large, and even a large one may not be real."], "caution": "Some of these results are doubtful; see the notes after them.", "structure": {"cell": {"a": 8.398, "c": 3.964}, "sites": [["Y", "3f", 0.4039, 0, 0], ["Y", "3g", 0.7406, 0, 0.5], ["Mn", "1a", 0, 0, 0], ["Ga", "2d", "1/3", "2/3", 0.5]], "relaxed_in": "r²SCAN", "starting_structure": "a calculated one from the Alexandria database"}, "values": {"magnetic_order": "ferrimagnetic", "kind_of_order_is_decided_in_this_method": true, "net_moment_μB_per_formula_unit": 0.37, "magnetisation_T": 0.018, "site_moments_μB": {"Y1": -0.3, "Y2": -0.22, "Mn": 3.97, "Ga": 0.07}, "spin_polarisation_at_fermi_level_percent": -54, "list_of_orders": [{"order": "parallel spins on Mn", "energy_meV_per_magnetic_atom": 0}, {"order": "spins opposed in none of the Mn–Mn pairs at 3.96 Å and 1/3 at 8.40 Å", "energy_meV_per_magnetic_atom": 76}, {"order": "spins opposed in none of the Mn–Mn pairs at 3.96 Å and 2/3 at 8.40 Å", "energy_meV_per_magnetic_atom": 148}, {"order": "spins opposed in all of the Mn–Mn pairs at 3.96 Å and none at 8.40 Å", "energy_meV_per_magnetic_atom": 318}]}, "ground_state": {"method": "r²SCAN", "program": "dft", "energy_above_hull_meV_per_atom": 61}, "notes_on_the_results": {"notes": ["By their coarse meshes of k-points, the list's energies can be several meV off.", "The polarisation is averaged over about 0.1 eV, and is negative since it favours the minority spin.", "The sites' moments are largely cancelled by an opposed spin that is spread over the other atoms and between them.", "This is the lowest state found from nine collinear starts. The list's distances and energies, per Mn, are from rougher runs with fewer k-points, on the structure relaxed from parallel spins. One opposed order ends in a cell of another shape, which differs from this one by a strain of up to 10%, and lies 64 meV per Mn above this state. That isn't a coupling of the spins. An order that turns over less often, as with two layers up and two down, or unevenly, as with one spin in four, lies closer to parallel spins, at +76 meV per Mn in the rougher runs, but isn't counted as the best other state. The list leaves out further states, from +375 up."]}}